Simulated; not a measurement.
{"series": "A free film of polar orthorhombic (Pca2₁) ZrO2 with (101) faces, 8 layers of cations thick, at its crystal's own lattice, with 2 × (H2O taken up) on each face of the cell", "what_changes": "what cancels the polarisation's bound charge", "about": "These values are gathered from the members' own records, and the series may have further members that aren't given here. A pair of members is compared in the methods that have both. The methods disagree on it if two put it in opposite orders, each by more than any stated margin, and it's otherwise too close to tell if one is within that margin. Signs are counted likewise. A percentage is null where the mean size is within the margin. Agreement between methods doesn't show that they're right.", "quantities": [{"quantity": "the film's energy over the compound's usual crystal, against free H2O at 0 K, in meV per cation", "methods_and_checks": [{"for": ["nothing"], "about": "Single points, in VASP unless another code is named, on r²SCAN+rVV10 structures that the learned potential PET-MAD searched, at 0 K with static nuclei. One-shot HSE06 is HSE06's energy and levels on r²SCAN+rVV10's orbitals, without self-consistency. r²SCAN+rVV10's adsorption energies of water, with no vibrations, against 10 heats measured on oxides' powders: 39% off on average (our mark is 25%), and 10 are too large in size; the changes between them are 59% off (mark 50%), and 26 of 33 go the right way. This missed our marks. r²SCAN+rVV10's adsorption energies of water and ammonia, with no vibrations, against 6 from thermal desorption off single faces of TiO2 and MgO: 24% off on average (our mark is 25%), and 5 are too large in size; the changes between them are 40% off (mark 50%), and 6 of 6 go the right way. This met our marks. r²SCAN+rVV10's surface energies with water, against 7 measured on powders: 62% off on average (our mark is 25%), and 0 are too large in size; the changes between them are 92% off (mark 50%), and 13 of 17 go the right way. This missed our marks. A search with twice the effort, from another seed, found a lower form, by over 0.02 J/m², in 3 of 34 films with an ending or moved ions that keep their phase. The largest gain was 0.09 J/m², or 8% of their mean surface energy. The records give the forms so found, but a film with no such start may have missed as much."}, {"for": ["1 × (H⁺ taken off on the polarisation's positive face and H⁺ added on its negative one)"], "about": "Single points, in VASP unless another code is named, on r²SCAN+rVV10 structures that the learned potential PET-MAD searched, at 0 K with static nuclei. One-shot HSE06 is HSE06's energy and levels on r²SCAN+rVV10's orbitals, without self-consistency. It hasn't been checked against measurements. A search with twice the effort, from another seed, found a lower form, by over 0.02 J/m², in 3 of 34 films with an ending or moved ions that keep their phase. The largest gain was 0.09 J/m², or 8% of their mean surface energy. The records give the forms so found, but a film with no such start may have missed as much."}], "members": [{"member": "nothing", "note": "A film that we count as having left this phase is 0.34 J/m² lower in r²SCAN+rVV10. Its faces have over 11 μC/cm² of uncancelled charge. Any faces with which it leaves its phase are passed over, so its faces needn't be those that it has at other thicknesses. It lies on another cut of the crystal than the one that breaks the fewest bonds, on which it ended higher or left its phase. Its cut leaves part of a rumpled layer on each face, so each of its layers here joins parts of two. Like films may lie on either cut, and a difference between them can be mainly due to that. The bare film that its change counts from lies on another cut of the crystal, so that change includes rearranging the film from one cut to the other. The bare film that its change counts from is only metastable, 0.24 J/m² over one that has left the phase, in r²SCAN+rVV10.", "r²SCAN+rVV10": 195.6, "r²SCAN": 168.3, "PBEsol": 170.9, "LDA": 144.6, "one-shot HSE06": 176.4}, {"member": "1 × (H⁺ taken off on the polarisation's positive face and H⁺ added on its negative one)", "note": "The bare film that its change counts from is only metastable, 0.24 J/m² over one that has left the phase, in r²SCAN+rVV10.", "r²SCAN+rVV10": 132.2, "r²SCAN": 112.2, "PBEsol": 108.2, "LDA": 77.7, "one-shot HSE06": 129.1}], "agreement": {"margin": 3.0, "all methods": {"on_each_member's_sign": {"agree": 2, "disagree": 0}, "on_each_pair's_order": {"agree": 1, "disagree": 0}}, "r²SCAN against r²SCAN+rVV10": {"on_each_member's_sign": {"agree": 2, "disagree": 0}, "on_each_pair's_order": {"agree": 1, "disagree": 0}, "mean_difference": -23.6, "mean_absolute_difference_as_percent_of_the_mean_size": 14.4, "mean_absolute_difference_in_changes_between_members_as_percent_of_their_mean_size": 11.5}, "PBEsol against r²SCAN+rVV10": {"on_each_member's_sign": {"agree": 2, "disagree": 0}, "on_each_pair's_order": {"agree": 1, "disagree": 0}, "mean_difference": -24.3, "mean_absolute_difference_as_percent_of_the_mean_size": 14.9, "mean_absolute_difference_in_changes_between_members_as_percent_of_their_mean_size": 1.1}, "LDA against r²SCAN+rVV10": {"on_each_member's_sign": {"agree": 2, "disagree": 0}, "on_each_pair's_order": {"agree": 1, "disagree": 0}, "mean_difference": -52.7, "mean_absolute_difference_as_percent_of_the_mean_size": 32.2, "mean_absolute_difference_in_changes_between_members_as_percent_of_their_mean_size": 5.5}, "one-shot HSE06 against r²SCAN+rVV10": {"on_each_member's_sign": {"agree": 2, "disagree": 0}, "on_each_pair's_order": {"agree": 1, "disagree": 0}, "mean_difference": -11.1, "mean_absolute_difference_as_percent_of_the_mean_size": 6.8, "mean_absolute_difference_in_changes_between_members_as_percent_of_their_mean_size": 25.4}}}, {"quantity": "the film's gap, in eV", "methods_and_checks": ["Single points, in VASP unless another code is named, on r²SCAN+rVV10 structures that the learned potential PET-MAD searched, at 0 K with static nuclei. One-shot HSE06 is HSE06's energy and levels on r²SCAN+rVV10's orbitals, without self-consistency. The crystals' ionisation energies in HSE06, one-shot or self-consistent, against 9 from photoemission on oxides and GaN: 7% off on average (our mark is 10%), and 3 are too large in size; the changes between them are 71% off (mark 50%), and 24 of 27 go the right way. This missed our marks. A search with twice the effort, from another seed, found a lower form, by over 0.02 J/m², in 3 of 34 films with an ending or moved ions that keep their phase. The largest gain was 0.09 J/m², or 8% of their mean surface energy. The records give the forms so found, but a film with no such start may have missed as much. With hydrogen on the faces, the levels depend on which of several nearly tied arrangements is lowest. In 33 of our first 94 watered films with several forms, those within 0.1 eV of each other differed by over 0.5 eV in the vacuum's step, and by up to 1.9 eV, or 30% of an ionisation energy. One-shot gaps are wider than self-consistent ones by 10% in TiO2, 32% in CeO2, and within 5% of them in our other compounds that had both."], "members": [{"member": "nothing", "note": "A film that we count as having left this phase is 0.34 J/m² lower in r²SCAN+rVV10. Its faces have over 11 μC/cm² of uncancelled charge. Any faces with which it leaves its phase are passed over, so its faces needn't be those that it has at other thicknesses. It lies on another cut of the crystal than the one that breaks the fewest bonds, on which it ended higher or left its phase. Its cut leaves part of a rumpled layer on each face, so each of its layers here joins parts of two. Like films may lie on either cut, and a difference between them can be mainly due to that. The bare film that its change counts from lies on another cut of the crystal, so that change includes rearranging the film from one cut to the other. The bare film that its change counts from is only metastable, 0.24 J/m² over one that has left the phase, in r²SCAN+rVV10.", "r²SCAN+rVV10": 3.08, "one-shot HSE06": 4.33}, {"member": "1 × (H⁺ taken off on the polarisation's positive face and H⁺ added on its negative one)", "note": "The bare film that its change counts from is only metastable, 0.24 J/m² over one that has left the phase, in r²SCAN+rVV10.", "r²SCAN+rVV10": 4.35, "one-shot HSE06": 5.56}], "agreement": {"margin": 0.05, "one-shot HSE06 against r²SCAN+rVV10": {"on_each_member's_sign": {"agree": 2, "disagree": 0}, "on_each_pair's_order": {"agree": 1, "disagree": 0}, "mean_difference": 1.23, "mean_absolute_difference_as_percent_of_the_mean_size": 33.1, "mean_absolute_difference_in_changes_between_members_as_percent_of_their_mean_size": 3.1}}}, {"quantity": "the vacuum's level beside the polarisation's negative face, over that beside its positive one, in eV", "methods_and_checks": ["Single points, in VASP unless another code is named, on r²SCAN+rVV10 structures that the learned potential PET-MAD searched, at 0 K with static nuclei. One-shot HSE06 is HSE06's energy and levels on r²SCAN+rVV10's orbitals, without self-consistency. It hasn't been checked against measurements. A search with twice the effort, from another seed, found a lower form, by over 0.02 J/m², in 3 of 34 films with an ending or moved ions that keep their phase. The largest gain was 0.09 J/m², or 8% of their mean surface energy. The records give the forms so found, but a film with no such start may have missed as much. With hydrogen on the faces, the levels depend on which of several nearly tied arrangements is lowest. In 33 of our first 94 watered films with several forms, those within 0.1 eV of each other differed by over 0.5 eV in the vacuum's step, and by up to 1.9 eV, or 30% of an ionisation energy."], "members": [{"member": "nothing", "note": "A film that we count as having left this phase is 0.34 J/m² lower in r²SCAN+rVV10. Its faces have over 11 μC/cm² of uncancelled charge. Any faces with which it leaves its phase are passed over, so its faces needn't be those that it has at other thicknesses. It lies on another cut of the crystal than the one that breaks the fewest bonds, on which it ended higher or left its phase. Its cut leaves part of a rumpled layer on each face, so each of its layers here joins parts of two. Like films may lie on either cut, and a difference between them can be mainly due to that. The bare film that its change counts from lies on another cut of the crystal, so that change includes rearranging the film from one cut to the other. The bare film that its change counts from is only metastable, 0.24 J/m² over one that has left the phase, in r²SCAN+rVV10.", "r²SCAN+rVV10": 2.46, "r²SCAN": 2.45, "PBEsol": 2.28, "LDA": 2.33}, {"member": "1 × (H⁺ taken off on the polarisation's positive face and H⁺ added on its negative one)", "note": "The bare film that its change counts from is only metastable, 0.24 J/m² over one that has left the phase, in r²SCAN+rVV10.", "r²SCAN+rVV10": -1.01, "r²SCAN": -1.01, "PBEsol": -0.92, "LDA": -0.91}], "agreement": {"margin": 0.05, "all methods": {"on_each_member's_sign": {"agree": 2, "disagree": 0}, "on_each_pair's_order": {"agree": 1, "disagree": 0}}, "r²SCAN against r²SCAN+rVV10": {"on_each_member's_sign": {"agree": 2, "disagree": 0}, "on_each_pair's_order": {"agree": 1, "disagree": 0}, "mean_difference": -0.005, "mean_absolute_difference_as_percent_of_the_mean_size": 0.3, "mean_absolute_difference_in_changes_between_members_as_percent_of_their_mean_size": 0.3}, "PBEsol against r²SCAN+rVV10": {"on_each_member's_sign": {"agree": 2, "disagree": 0}, "on_each_pair's_order": {"agree": 1, "disagree": 0}, "mean_difference": -0.045, "mean_absolute_difference_as_percent_of_the_mean_size": 7.8, "mean_absolute_difference_in_changes_between_members_as_percent_of_their_mean_size": 7.8}, "LDA against r²SCAN+rVV10": {"on_each_member's_sign": {"agree": 2, "disagree": 0}, "on_each_pair's_order": {"agree": 1, "disagree": 0}, "mean_difference": -0.015, "mean_absolute_difference_as_percent_of_the_mean_size": 6.6, "mean_absolute_difference_in_changes_between_members_as_percent_of_their_mean_size": 6.6}}}, {"quantity": "the polar shift in the film's middle, as a percentage of the crystal's", "methods_and_checks": ["Single points, in VASP unless another code is named, on r²SCAN+rVV10 structures that the learned potential PET-MAD searched, at 0 K with static nuclei. One-shot HSE06 is HSE06's energy and levels on r²SCAN+rVV10's orbitals, without self-consistency. It hasn't been checked against measurements. A search with twice the effort, from another seed, found a lower form, by over 0.02 J/m², in 3 of 34 films with an ending or moved ions that keep their phase. The largest gain was 0.09 J/m², or 8% of their mean surface energy. The records give the forms so found, but a film with no such start may have missed as much. With hydrogen on the faces, the levels depend on which of several nearly tied arrangements is lowest. In 33 of our first 94 watered films with several forms, those within 0.1 eV of each other differed by over 0.5 eV in the vacuum's step, and by up to 1.9 eV, or 30% of an ionisation energy."], "members": [{"member": "nothing", "note": "A film that we count as having left this phase is 0.34 J/m² lower in r²SCAN+rVV10. Its faces have over 11 μC/cm² of uncancelled charge. Any faces with which it leaves its phase are passed over, so its faces needn't be those that it has at other thicknesses. It lies on another cut of the crystal than the one that breaks the fewest bonds, on which it ended higher or left its phase. Its cut leaves part of a rumpled layer on each face, so each of its layers here joins parts of two. Like films may lie on either cut, and a difference between them can be mainly due to that. The bare film that its change counts from lies on another cut of the crystal, so that change includes rearranging the film from one cut to the other. The bare film that its change counts from is only metastable, 0.24 J/m² over one that has left the phase, in r²SCAN+rVV10.", "r²SCAN+rVV10": 48.0}, {"member": "1 × (H⁺ taken off on the polarisation's positive face and H⁺ added on its negative one)", "note": "The bare film that its change counts from is only metastable, 0.24 J/m² over one that has left the phase, in r²SCAN+rVV10.", "r²SCAN+rVV10": 104.0}]}]}